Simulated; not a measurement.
{"formula": "Ni(NO3)2·6H2O", "space_group": "P-1", "property": "Bader charges", "method": {"name": "r²SCAN+U+rVV10 (U = 2.4 eV on Ni), with Bader's analysis of the density", "program": "our DFT code", "known_error": "In our tests on over 100 crystals, our DFT code's and VASP's mean charges of an element differed by 0.01 e in the median, and by about 0.3 e at most, in perchlorates, where our DFT code's match a calculation with all the electrons."}, "notes": ["Sites are numbered by element in the order of the structure's list, and are given only where an element's atoms differ by 0.05 e or more.", "A Bader charge is not an oxidation state: in a salt it's usually smaller, and in an alloy it also counts how the atoms share the space.", "Our own script averages the atoms' charges, and gives any maximum of the density on a bond between two like atoms of a non-metal or metalloid to those atoms.", "The remaining notes are on the crystal's structure and ground state.", "In our tests on oxides of divalent Mn or Ni, the gap in r²SCAN with a U was mostly too narrow, by up to 1.8 eV.", "r²SCAN+U+rVV10 can choose the wrong magnetic order, or give one to a crystal that really has none."], "caution": "The crystal's structure or ground state is in some doubt; see the notes after the results.", "values": {"mean_charges_e": {"N": 0.9, "H": 0.64, "Ni": 1.41, "O": -0.91}, "charges_of_unlike_sites_e": {"O1": -1.21, "O2": -0.61, "O3": -0.54, "O4": -0.55, "O5": -0.56, "O6": -0.59, "O7": -1.24, "O8": -1.26, "O9": -1.24, "O10": -1.25, "O11": -1.22, "O12": -0.61}, "mean_basin_volumes_Å3": {"N": 5.5, "H": 1.7, "Ni": 8.9, "O": 15.0}}, "structure": {"cell": {"a": 5.652, "b": 7.597, "c": 11.163, "alpha": 107.13, "beta": 97.64, "gamma": 100.55}, "sites": [["N", "2i", 0.0637, 0.2617, 0.3882], ["N", "2i", 0.2861, 0.0543, 0.1277], ["H", "2i", 0.0858, 0.7191, 0.3957], ["H", "2i", 0.1041, 0.8773, 0.3327], ["H", "2i", 0.1125, 0.1518, 0.887], ["H", "2i", 0.1876, 0.5995, 0.1921], ["H", "2i", 0.2433, 0.4007, 0.1328], ["H", "2i", 0.2731, 0.566, 0.9857], ["H", "2i", 0.2987, 0.6009, 0.6342], ["H", "2i", 0.3405, 0.691, 0.8997], ["H", "2i", 0.3247, 0.013, 0.6211], ["H", "2i", 0.3585, 0.0825, 0.8707], ["H", "2i", 0.3602, 0.1523, 0.5445], ["H", "2i", 0.5537, 0.5472, 0.6377], ["Ni", "2i", 0.3379, 0.3546, 0.7667], ["O", "2i", 0.036, 0.743, 0.3164], ["O", "2i", 0.1501, 0.7782, 0.5891], ["O", "2i", 0.1332, 0.4129, 0.3685], ["O", "2i", 0.1453, 0.1611, 0.1223], ["O", "2i", 0.2044, 0.888, 0.1234], ["O", "2i", 0.2014, 0.1496, 0.3868], ["O", "2i", 0.2477, 0.5675, 0.8975], ["O", "2i", 0.2842, 0.192, 0.8797], ["O", "2i", 0.2982, 0.5364, 0.1441], ["O", "2i", 0.3809, 0.5003, 0.6395], ["O", "2i", 0.4194, 0.1376, 0.6263], ["O", "2i", 0.485, 0.8881, 0.8616]], "relaxed_in": "r²SCAN+U+rVV10 (U = 2.4 eV on Ni)", "starting_structure": "a measured one from the Crystallography Open Database"}, "ground_state": {"method": "r²SCAN+U+rVV10", "program": "our DFT code", "energy_above_hull_meV_per_atom": 0, "magnetic_order": "antiferromagnetic", "kind_of_order_is_decided_in_this_method": false}, "notes_on_the_results": {"notes": ["The remaining notes are on the crystal's structure and ground state.", "Its volume ends 8% smaller than in the measured structure from which it began. The calculation leaves out thermal and zero-point expansion.", "The magnetic order is undecided, since the lowest states are too close to rank with confidence."]}, "run_times": {"this_property": ["Our DFT code, r²SCAN+U+rVV10 single point with Bader charges (54 atoms, 105 k-points, spin-polarised): 3.1 min on 16 vCPUs (AMD EPYC)."]}}